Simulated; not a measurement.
{"material": "amorphous SiO₂/largely crystalline HfO₂ with an oxide layer of 75% Ti and 25% Mg", "family": "dipole layers between amorphous silica and largely crystalline hafnia", "design": {"dopant": "Mg", "codopant": "Ti", "share": 75}, "added_cations_1e14_per_cm2": {"Mg": 1.81, "Ti": 5.44}, "method": "Learned potentials made this structure. NEP89 quenched the two films, and PET-MAD relaxed them, and then, with every mass set to 25 u, melted the middle of the stack at 5000 K, held it at 3200 K for 4.5 ps, cooled it to 1400 K in 9 ps and then to 100 K, and relaxed it. r²SCAN at 500 eV (PAW, Γ point, dipole correction) then relaxed it for up to 12 steps, towards 0.12 eV/Å. Atoms tagged 0 stayed where the potentials put them, and those tagged 2 moved as one body. The undoped stacks' and crystalline oxides' values were calculated beforehand in the DFT code, with the same PAW files. A threshold shift is the vacuum step of a blank, which is the same stack with a layer of HfO₂, less this stack's.", "check_against_measurements": "This method missed its check: for six elements, differences between mean shifts were 0.32 V off, where 0.25 was allowed and predicting no change gives 0.44. That supports a large change's direction, and not its size. The other quantities are unchecked. Measured with Ti alone, in other stacks: about +0.25 V for 1 nm of its oxide (Maeng et al., Applied Physics Letters 96, 082905, 2010).", "limits": "There is no silicon channel, gate metal or fixed charge, and the layer was put at the interface by hand. The potentials have no explicit long-range electrostatics. PET-MAD's energies favour large dipoles more than r²SCAN's do, so it probably exaggerates differences between layers. The slab's free faces can set its gap. The melt's height is fixed by an assumed volume for each oxide, which the added thickness mostly repeats.", "note": "This is one small glass. Its step scatters from glass to glass by 0.6 to 1.2 V, depending on the layer, so only the mean of many is a prediction. A state's shares are as the DFT code divides it among the atoms, and another division would give other shares.", "zero_of_the_shifts": "The blank only adds HfO₂ to HfO₂, which should shift nothing, yet its vacuum step lies 0.26 ± 0.05 V from that of the stack with no layer, for an unknown cause. So the zero of these shifts is unsure by about that much, and those from the blank were mostly more negative than the measured ones. This layer's mean shift is negative from the blank and positive from the stack with no layer, so the calculation doesn't show which way it moves a threshold.", "threshold_shift_of_all_cells_V": {"mean": -0.209, "standard_error": 0.064, "cells": 125, "mean_from_the_stack_with_no_layer": 0.057}, "r2SCAN": {"vacuum_step_hafnia_less_silica_eV": -1.468, "slab_gap_eV": 3.19, "highest_filled_state_shares": {"O": 0.94, "Si": 0.04, "Hf": 0.0, "Mg": 0.02, "Ti": 0.0}, "lowest_empty_state_shares": {"O": 0.18, "Si": 0.0, "Hf": 0.02, "Mg": 0.0, "Ti": 0.79}, "threshold_shift_V": -0.176, "largest_force_left_eV_per_angstrom": 0.399, "dopants": {"Mg": {"effective_coordination_number": 4.34, "oxygen_bond_angstrom": 1.986, "share_of_its_oxygens_on_Si": 0.62, "share_of_its_oxygens_on_Hf": 0.38}, "Ti": {"effective_coordination_number": 4.29, "oxygen_bond_angstrom": 1.869, "share_of_its_oxygens_on_Si": 0.14, "share_of_its_oxygens_on_Hf": 0.64}}, "Si_O_Si_bridges": 45, "oxygens_on_one_Si": 6, "O_O_bonds": 0}, "structure_from_the_learned_potentials": {"cell_angstrom": [10.5, 10.5, 29.0], "elements": "O O O O O O Si Si Si O O O Si O Si Si Si Si O O O O O Si O O O Si O O Si O O O Si O O O Si O O Si O O O O O Si Si O Si O O O O O Si O O Si O Si O Si Si Si O O Si O O O O Hf Hf O Hf Hf O O Hf O O O Hf O O O O O O O Hf O Hf O O O O O Hf Hf O O O Hf Hf Hf O Hf O Hf O O O Hf O Hf O O O O O Hf O O O O O Hf O O Hf O Hf O O O Hf O O Hf Hf O O Mg O Ti O Ti O O O O O Ti O O O Ti O Ti O O Ti Mg", "tags": "1100110000001101000110000111010110110110110000010000101110000101010101111222211212222121212221212122212221121111211212122121111222121111111122121111111111111111111111", "positions_angstrom": [[2.268, 5.053, 13.451], [3.336, 5.132, 10.863], [2.245, 6.961, 6.159], [9.739, 0.756, 5.372], [0.049, 1.598, 10.754], [7.299, 9.925, 10.01], [4.377, 3.445, 6.94], [8.325, 4.834, 6.72], [2.793, 5.748, 7.087], [3.972, 4.904, 6.308], [1.731, 2.239, 9.01], [9.006, 8.667, 5.7], [5.046, 0.063, 12.197], [3.92, 7.427, 14.095], [6.05, 4.673, 8.948], [7.807, 0.076, 11.405], [5.438, 9.182, 6.776], [8.047, 7.608, 6.497], [8.058, 1.578, 7.143], [2.322, 2.915, 11.64], [4.011, 7.539, 11.072], [2.16, 9.079, 7.909], [0.265, 2.458, 6.949], [9.608, 6.411, 8.731], [4.755, 3.789, 8.5], [6.866, 3.887, 10.114], [5.5, 2.424, 15.104], [0.235, 0.048, 11.276], [3.973, 8.956, 6.101], [8.769, 4.039, 11.913], [6.451, 1.424, 7.02], [7.82, 1.66, 11.078], [3.447, 8.917, 17.603], [10.213, 9.863, 7.579], [9.906, 5.049, 11.337], [0.48, 4.19, 10.486], [1.187, 9.284, 5.502], [5.542, 6.046, 9.608], [5.344, 2.725, 13.543], [9.506, 5.06, 7.833], [9.338, 6.137, 10.292], [3.007, 4.274, 12.213], [5.422, 9.258, 8.419], [1.712, 4.614, 7.559], [3.032, 2.526, 6.826], [6.487, 8.022, 6.37], [5.645, 2.652, 6.308], [3.98, 6.342, 9.95], [9.346, 2.083, 6.282], [3.34, 6.514, 8.399], [2.411, 8.58, 6.373], [6.914, 4.845, 7.567], [4.044, 9.486, 12.836], [8.411, 7.38, 8.106], [0.593, 9.561, 10.014], [9.251, 10.054, 11.808], [1.177, 2.701, 10.486], [0.404, 7.352, 8.502], [8.251, 6.157, 5.783], [1.647, 2.975, 7.581], [6.047, 0.08, 6.217], [3.478, 7.949, 12.581], [5.942, 1.275, 8.553], [7.495, 3.178, 11.416], [10.173, 9.781, 5.958], [5.876, 10.408, 9.411], [8.738, 3.546, 5.799], [4.824, 0.148, 10.605], [0.667, 8.96, 8.523], [6.674, 3.165, 12.793], [1.262, 0.181, 12.437], [4.625, 1.442, 12.883], [7.542, 5.548, 14.71], [1.996, 4.365, 22.096], [8.993, 4.358, 22.102], [0.244, 0.223, 21.804], [0.249, 6.948, 23.197], [7.02, 7.602, 19.428], [5.205, 6.84, 19.266], [7.247, 5.474, 21.817], [9.081, 2.036, 16.538], [7.247, 0.225, 21.811], [5.498, 5.804, 23.628], [0.228, 2.945, 21.613], [3.745, 1.695, 23.197], [8.065, 3.533, 17.646], [1.994, 0.555, 23.614], [5.866, 1.595, 19.424], [5.492, 2.993, 23.581], [1.954, 9.439, 19.865], [2.004, 8.248, 23.56], [3.763, 8.197, 21.608], [0.24, 1.696, 23.196], [2.133, 6.881, 19.379], [3.754, 6.95, 23.196], [8.439, 0.627, 15.276], [8.999, 8.245, 23.574], [4.942, 5.187, 15.802], [2.0, 5.808, 23.62], [1.987, 2.995, 23.563], [5.499, 9.61, 22.092], [0.165, 8.065, 19.459], [8.995, 0.55, 23.622], [3.748, 0.225, 21.802], [5.504, 8.246, 23.572], [7.19, 3.108, 19.491], [7.365, 0.11, 19.351], [5.498, 4.359, 22.105], [10.115, 6.181, 15.315], [3.858, 2.72, 19.421], [1.963, 1.542, 19.565], [4.235, 8.772, 15.69], [5.49, 0.55, 23.62], [0.264, 4.04, 18.022], [0.427, 9.152, 17.764], [7.243, 1.696, 23.204], [5.646, 9.35, 20.001], [8.994, 9.609, 22.095], [7.227, 9.004, 18.055], [9.002, 5.803, 23.626], [3.753, 2.946, 21.616], [8.753, 8.606, 15.917], [3.751, 5.472, 21.812], [1.899, 0.112, 18.111], [8.996, 4.217, 19.987], [7.646, 0.84, 17.5], [8.756, 1.672, 19.713], [8.986, 2.993, 23.58], [7.241, 2.943, 21.619], [1.997, 9.614, 22.088], [8.946, 6.835, 19.674], [0.245, 5.471, 21.811], [3.77, 8.117, 19.466], [8.995, 9.425, 20.001], [0.208, 2.605, 19.501], [1.91, 4.043, 19.998], [2.991, 10.479, 15.345], [3.653, 1.285, 17.698], [1.971, 5.2, 18.209], [5.487, 4.057, 19.995], [0.243, 8.196, 21.611], [7.251, 6.95, 23.203], [9.12, 5.316, 18.277], [7.253, 8.194, 21.614], [5.536, 10.318, 15.773], [1.161, 6.675, 13.893], [1.127, 8.371, 15.149], [4.064, 1.415, 15.887], [9.469, 3.41, 15.117], [6.445, 6.108, 16.049], [0.119, 6.651, 17.836], [3.563, 4.039, 18.051], [1.893, 7.961, 12.625], [7.345, 6.155, 17.738], [5.996, 7.835, 15.925], [7.42, 9.933, 16.202], [2.254, 5.606, 16.203], [4.317, 3.953, 13.179], [6.627, 10.25, 12.5], [9.215, 4.999, 14.308], [0.225, 1.393, 17.639], [3.302, 4.624, 15.148], [2.975, 2.867, 15.477], [10.262, 5.716, 12.762], [10.347, 7.915, 16.27], [1.784, 9.686, 13.858]]}, "structure_after_r2SCAN": {"cell_angstrom": [10.5, 10.5, 29.0], "elements": "O O O O O O Si Si Si O O O Si O Si Si Si Si O O O O O Si O O O Si O O Si O O O Si O O O Si O O Si O O O O O Si Si O Si O O O O O Si O O Si O Si O Si Si Si O O Si O O O O Hf Hf O Hf Hf O O Hf O O O Hf O O O O O O O Hf O Hf O O O O O Hf Hf O O O Hf Hf Hf O Hf O Hf O O O Hf O Hf O O O O O Hf O O O O O Hf O O Hf O Hf O O O Hf O O Hf Hf O O Mg O Ti O Ti O O O O O Ti O O O Ti O Ti O O Ti Mg", "tags": "1100110000001101000110000111010110110110110000010000101110000101010101111222211212222121212221212122212221121111211212122121111222121111111122121111111111111111111111", "positions_angstrom": [[2.245, 4.769, 13.256], [3.368, 5.121, 10.774], [2.245, 6.961, 6.159], [9.739, 0.756, 5.372], [0.026, 1.631, 10.731], [7.285, 9.878, 9.995], [4.377, 3.445, 6.94], [8.325, 4.834, 6.72], [2.793, 5.748, 7.087], [3.972, 4.904, 6.308], [1.731, 2.239, 9.01], [9.006, 8.667, 5.7], [5.055, 0.005, 12.204], [3.477, 7.233, 13.815], [6.05, 4.673, 8.948], [7.82, 0.059, 11.363], [5.438, 9.182, 6.776], [8.047, 7.608, 6.497], [8.058, 1.578, 7.143], [2.494, 2.769, 11.468], [3.969, 7.594, 10.907], [2.16, 9.079, 7.909], [0.265, 2.458, 6.949], [9.608, 6.411, 8.731], [4.755, 3.789, 8.5], [6.826, 3.878, 10.133], [5.27, 2.554, 15.078], [0.244, 0.085, 11.23], [3.973, 8.956, 6.101], [8.752, 4.016, 11.867], [6.451, 1.424, 7.02], [7.859, 1.622, 10.93], [3.289, 8.649, 17.091], [10.213, 9.863, 7.579], [9.928, 5.036, 11.361], [0.564, 4.189, 10.593], [1.187, 9.284, 5.502], [5.571, 6.066, 9.578], [5.338, 2.683, 13.485], [9.506, 5.06, 7.833], [9.376, 6.113, 10.296], [3.094, 4.153, 12.05], [5.422, 9.258, 8.419], [1.712, 4.614, 7.559], [3.032, 2.526, 6.826], [6.487, 8.022, 6.37], [5.645, 2.652, 6.308], [4.0, 6.337, 9.889], [9.346, 2.083, 6.282], [3.34, 6.514, 8.399], [2.411, 8.58, 6.373], [6.914, 4.845, 7.567], [4.124, 9.335, 12.824], [8.411, 7.38, 8.106], [0.602, 9.594, 9.989], [9.273, 10.06, 11.776], [1.211, 2.675, 10.481], [0.404, 7.352, 8.502], [8.251, 6.157, 5.783], [1.647, 2.975, 7.581], [6.047, 0.08, 6.217], [3.287, 7.968, 12.332], [5.942, 1.275, 8.553], [7.504, 3.104, 11.366], [10.173, 9.781, 5.958], [5.87, 10.406, 9.41], [8.738, 3.546, 5.799], [4.825, 0.154, 10.62], [0.667, 8.96, 8.523], [6.724, 2.9, 12.752], [1.273, 0.227, 12.395], [4.585, 1.326, 12.986], [7.183, 5.308, 14.12], [1.779, 4.152, 21.509], [8.776, 4.146, 21.515], [0.027, 0.01, 21.217], [0.032, 6.735, 22.61], [6.833, 7.404, 18.864], [5.028, 6.618, 18.797], [7.03, 5.261, 21.23], [8.822, 1.76, 16.001], [7.03, 0.012, 21.224], [5.281, 5.592, 23.041], [0.011, 2.732, 21.026], [3.528, 1.482, 22.61], [7.854, 3.334, 17.05], [1.777, 0.342, 23.027], [5.662, 1.414, 18.852], [5.276, 2.78, 22.994], [1.729, 9.24, 19.28], [1.787, 8.035, 22.973], [3.546, 7.984, 21.021], [0.023, 1.484, 22.609], [1.986, 6.662, 18.931], [3.537, 6.737, 22.609], [8.228, 0.374, 14.714], [8.782, 8.033, 22.987], [4.717, 5.346, 15.504], [1.783, 5.595, 23.033], [1.77, 2.782, 22.976], [5.282, 9.397, 21.505], [-0.03, 7.885, 18.941], [8.778, 0.337, 23.035], [3.531, 0.012, 21.215], [5.287, 8.034, 22.985], [6.965, 2.95, 18.886], [7.097, -0.08, 18.76], [5.282, 4.146, 21.518], [9.352, 5.737, 15.537], [3.601, 2.591, 18.801], [1.698, 1.353, 18.946], [4.033, 8.652, 15.221], [5.273, 0.337, 23.032], [0.07, 3.835, 17.521], [0.15, 8.952, 17.216], [7.026, 1.483, 22.617], [5.429, 9.163, 19.429], [8.778, 9.396, 21.508], [6.954, 8.812, 17.467], [8.785, 5.59, 23.039], [3.536, 2.733, 21.028], [8.481, 8.383, 15.379], [3.534, 5.259, 21.225], [1.677, -0.1, 17.485], [8.75, 4.021, 19.392], [7.356, 0.634, 16.904], [8.531, 1.463, 19.078], [8.769, 2.78, 22.992], [7.024, 2.73, 21.032], [1.78, 9.401, 21.501], [8.735, 6.638, 19.04], [0.028, 5.258, 21.224], [3.593, 7.892, 18.94], [8.738, 9.207, 19.421], [-0.079, 2.358, 18.91], [1.862, 3.845, 19.406], [2.553, 10.23, 15.17], [3.465, 1.108, 17.232], [1.708, 5.054, 17.722], [5.219, 3.864, 19.366], [0.026, 7.983, 21.024], [7.034, 6.737, 22.616], [8.913, 5.139, 17.581], [7.036, 7.981, 21.026], [5.233, 10.274, 15.278], [1.416, 6.443, 13.703], [0.706, 7.963, 14.72], [3.822, 1.236, 15.447], [9.214, 3.135, 14.576], [6.285, 6.1, 15.486], [0.04, 6.456, 17.451], [3.26, 3.822, 17.223], [1.707, 8.015, 12.273], [7.073, 6.011, 17.194], [5.902, 7.873, 15.192], [7.141, 9.699, 15.628], [1.915, 5.423, 15.704], [4.441, 3.915, 12.943], [6.645, 10.242, 12.466], [8.91, 4.781, 14.032], [-0.018, 1.153, 17.045], [3.187, 4.315, 15.092], [2.677, 2.556, 14.929], [10.206, 5.684, 12.823], [9.982, 7.637, 15.9], [1.3, 9.487, 13.702]]}, "run_times": ["melt and quench of 2 cells with the learned potential PET-MAD, 64 runs (166 atoms): 2,293 to 5,733 s each on 4 vCPUs (AMD EPYC, Intel Xeon).", "r²SCAN relaxation, 127 runs (166 atoms): 90 to 1,188 s each on 16 vCPUs (AMD EPYC, Intel Xeon).", "HSE06 single point, 4 runs (166 atoms): 429 to 590 s each on 16 vCPUs (AMD EPYC)."]}